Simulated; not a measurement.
{"formula": "MgZnGeO4", "space_group": "Imma", "property": "orbital make-up of the electronic states", "method": {"name": "r²SCAN, with Löwdin's projections of the states", "program": "our DFT code", "known_error": "In our tests on 61 crystals, our DFT code and VASP agreed within 0.05 eV on a centre and 1 point on a share nine times in ten, but another choice of orbitals often changes a share by 10 to 60% of itself, and typically moves a centre by 0.1 eV, or by 0.3 for an early metal's d and 0.7 for a metal's p."}, "notes": ["Our DFT code projects the states on free atoms' orbitals, made orthogonal by Löwdin's method, and our own script averages over energy, so counts and shares are approximate.", "A shell's centre is the mean energy of the middle 80% of its filled states, over all its element's atoms, and its marks are the means around their 10% and 90% points. Its count includes its share of the bonds, so a formally empty shell has one too.", "What a shell has below the lowest energy that is counted, as in the 2s bands of N, O and F, is left out, so its count can be short.", "In our tests against measurement (in arXiv:1505.05245 and arXiv:2007.11150), r²SCAN put the d states of Zn and Cd 1.6 to 3.2 eV too high.", "Energies are from the valence-band top, and states are counted down to −12 eV, or −17 for Zn 3d and Ge 4s. A shell may have gaps between its marks, so its centre is a mean and needn't be a level. Weight in a distant band can pull a mark far out, and the centre too.", "The shares of the highest filled and the lowest empty state are means over any states that are degenerate with them. Those within 0.3 eV can differ, since a flatter band nearby can outweigh that state.", "The remaining notes are on the crystal's structure and ground state.", "The gap in r²SCAN is typically 20 to 30% too narrow, by our tests."], "caution": "Some of these results are doubtful; see the notes after them.", "values": {"filled_shells": {"Zn 3d": {"electrons_per_atom": 9.9, "centre_eV": -4.27, "lower_mark_eV": -5.4, "upper_mark_eV": -2.0}, "Ge 4s": {"electrons_per_atom": 0.5, "centre_eV": -7.66, "lower_mark_eV": -8.2, "upper_mark_eV": -5.3}, "Ge 4p": {"electrons_per_atom": 1.0, "centre_eV": -4.51, "lower_mark_eV": -6.0, "upper_mark_eV": -2.3}, "O 2p": {"electrons_per_atom": 5.2, "centre_eV": -2.84, "lower_mark_eV": -6.0, "upper_mark_eV": -0.7}}, "shares_within_0.3_eV_of_the_valence_band_top_percent": {"O 2p": 82, "Zn 3d": 17, "the rest": 1}, "shares_within_0.3_eV_of_the_conduction_band_bottom_percent": {"Ge 4s": 23, "O 2p": 9, "Ge 4p": 1, "Zn 3d": 1, "the rest": 66}, "shares_of_the_highest_filled_state_percent": {"O 2p": 83, "Zn 3d": 16, "the rest": 1}, "shares_of_the_lowest_empty_state_percent": {"Ge 4s": 23, "O 2p": 6, "Ge 4p": 1, "Zn 3d": 1, "the rest": 70}}, "structure": {"cell": {"a": 5.835, "b": 5.892, "c": 8.286}, "sites": [["Mg", "4a", 0, 0, 0], ["Zn", "4c", 0.25, 0.25, 0.25], ["Ge", "4e", 0, 0.25, 0.6244], ["O", "8h", 0, 0.0044, 0.7501], ["O", "8i", 0.2493, 0.25, 0.998]], "relaxed_in": "r²SCAN", "starting_structure": "a calculated one from the Alexandria database"}, "ground_state": {"method": "r²SCAN", "program": "our DFT code", "energy_above_hull_meV_per_atom": 33, "magnetic_order": "none"}, "notes_on_the_results": {"notes": ["The rest of the states lies in shells that aren't named, such as most elements' outer s, or in no orbital, as between the atoms. At the conduction-band bottom it is so large that the named shells are a poor description. Most metals' empty p shells aren't projected on, so their neighbours' counts and shares take in part of that weight.", "The remaining notes are on the crystal's structure and ground state.", "The crystal lies 33 meV per atom above another structure of this formula, one from OQMD in space group P4_122."]}, "run_times": {"this_property": ["Our DFT code, r²SCAN single point with density of states (14 atoms, 6×6×6 k-mesh, 14×14×14 k-mesh for the density of states): 28 s on 16 vCPUs (AMD EPYC)."]}}